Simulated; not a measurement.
{"formula": "Zn2SnO4", "space_group": "Imma", "property": "refractive index and optical absorption", "method": {"name": "r²SCAN by independent particles, moved to HSE06's gap, without excitons, local fields, phonons or spin–orbit coupling", "program": "dft", "known_error": "In our tests on 54 crystals with direct gaps over 1.2 eV, it missed the refractive index measured below the gap by 3% on average, while Abbe numbers were about a quarter too high, and absorption near the edge was often only half the measured."}, "notes": ["The onsets share the error of HSE06's gap. In our tests on 31 oxides and halides of Zn, Cd, Ga, In, Ge, Sn or Sb, HSE06's gap was nearly always narrower than the measured one, by 0.55 eV on average.", "The remaining notes are on the crystal's structure and ground state.", "The gap of an oxide of Zn, Cd, In or tetravalent Sn in r²SCAN is often half the real one."], "caution": "The crystal's structure or ground state is in some doubt; see the notes after the results.", "structure": {"cell": {"a": 5.996, "b": 6.236, "c": 8.672}, "sites": [["Zn", "4c", 0.25, 0.25, 0.25], ["Zn", "4e", 0, 0.25, 0.641], ["Sn", "4a", 0, 0, 0], ["O", "8h", 0, 0.0168, 0.2348], ["O", "8i", 0.2332, 0.25, 0.0008]], "relaxed_in": "r²SCAN", "starting_structure": "a calculated one from the Materials Project"}, "values": {"refractive_index_at_long_wavelengths": 1.93, "electronic_permittivity": 3.72, "refractive_index_at_589_nm": 1.97, "refractive_index_at_589_nm_by_polarisation": {"along a": 1.95, "along b": 1.98, "along c": 1.98}, "birefringence_at_long_wavelengths": 0.036, "birefringence_at_589_nm": 0.036, "abbe_number": 30, "onset_of_direct_absorption_at_1_per_μm_eV": 3.85, "onset_above_band_gap_eV": 1.03, "onset_of_direct_absorption_at_10_per_μm_eV": 4.48, "direct_absorption_at_589_nm_per_μm": 0, "efficiency_of_an_ideal_solar_cell_0.5_μm_thick_by_direct_absorption_percent": 0.8}, "measured": ["Measured on Zn2SnO4 (Fd-3m): electronic permittivity 4.13 (film, optical reflectance).", "Measured on Zn2SnO4 (Fd-3m): electronic permittivity 4.06 (film, optical reflectance).", "Measured on Zn2SnO4 (Fd-3m): refractive index 2."], "ground_state": {"method": "r²SCAN", "program": "dft", "energy_above_hull_meV_per_atom": 19, "magnetic_order": "none"}, "notes_on_the_results": {"notes": ["Every transition is moved up by 1.23 eV, which makes the least direct gap 2.82 eV, as in HSE06. That is also its band gap.", "The transition across r²SCAN's least direct gap, at Γ, is forbidden or nearly so: its Kane energy 2|p|²/m is under 0.01 eV. The first transition at that point whose mean Kane energy is 1 eV or more lies 1.03 eV higher.", "Direct absorption that is under 1 per μm, but can still matter in a thick piece, begins at the least direct gap of 2.82 eV.", "Some polarisation reaches 1 per μm at 3.81 eV, and at 4.01 eV all of them do, a spread of 0.20 eV. By axis, it is first reached at 3.81 eV along a, 3.95 eV along b and 4.01 eV along c.", "Up to 10 eV, the mean ε₂, smoothed, has a peak of 3.3 at 8.5 eV.", "Sunlight (AM1.5G) offers 2.9 mA/cm² above the band gap of 2.82 eV, of which a film 500 nm thick on a mirror, with no reflection at its front, absorbs 0.4. With only the radiative loss of a perfect absorber with that gap, a film's efficiency would be 0.8%.", "The remaining notes are on the crystal's structure and ground state.", "Learned potentials relaxed some other structures of this formula and put them higher, and DFT didn't calculate them, so one may still be lower."]}, "run_times": {"this_property": ["HSE06 single point (14 atoms, 4×4×4 k-mesh): 10 s on 16 vCPUs (AMD EPYC).", "r²SCAN single point with independent-particle optics, 2 runs (14 atoms, 5×5×5 k-mesh): 10 s (1 k-point for the optics, 20 empty bands) and 94 s (38 empty bands) on 4 vCPUs (AMD EPYC).", "Together these used 9.6 vCPU-minutes."]}}